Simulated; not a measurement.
{"formula": "LaPuN2I", "space_group": "P2_1/m", "property": "orbital make-up of the electronic states", "method": {"name": "r²SCAN, with Löwdin's projections of the states", "program": "our DFT code", "known_error": "In our tests on 61 crystals, our DFT code and VASP agreed within 0.05 eV on a centre and 1 point on a share nine times in ten, but another choice of orbitals often changes a share by 10 to 60% of itself, and typically moves a centre by 0.1 eV, or by 0.3 for an early metal's d and 0.7 for a metal's p."}, "notes": ["Our DFT code projects the states on free atoms' orbitals, made orthogonal by Löwdin's method, and our own script averages over energy, so counts and shares are approximate.", "A shell's centre is the mean energy of the middle 80% of its filled states, over all its element's atoms, and its marks are the means around their 10% and 90% points. Its count includes its share of the bonds, so a formally empty shell has one too.", "What a shell has below the lowest energy that is counted, as in the 2s bands of N, O and F, is left out, so its count can be short.", "Energies are from the valence-band top, and states are counted down to −12 eV. A shell may have gaps between its marks, so its centre is a mean and needn't be a level. Weight in a distant band can pull a mark far out, and the centre too.", "In reality the 5f states of Pu are much changed by spin–orbit coupling and by correlation, which are left out, so their figures are only a rough guide.", "The shares of the highest filled and the lowest empty state are means over any states that are degenerate with them. Those within 0.3 eV can differ, since a flatter band nearby can outweigh that state.", "The rest of the states lies in shells that aren't named, such as most elements' outer s, or in no orbital, as between the atoms. Most metals' empty p shells aren't projected on, so their neighbours' counts and shares take in part of that weight.", "The d shells of La and Pu are wide enough to take in part of the neighbours' states, so their weight in the filled states can be too high.", "The f shell of La is empty in the free atom, so its count is mixed in from other states, and its weight in the filled states depends much on the projection.", "These states are calculated without spin–orbit coupling, which would split I 5p.", "The remaining notes are on the crystal's structure and ground state.", "A partly filled 5f shell has several states in r²SCAN, and a calculation can end in one that is up to 0.1 eV per atom above the lowest, with another gap and another ranking of the magnetic orders.", "r²SCAN puts the filled 5f levels of plutonium too high and the empty ones too low, so the real gap may be much wider than r²SCAN's, as it was by 1.5 to 2 eV in our tests of three dioxides.", "r²SCAN can choose the wrong magnetic order, or give one to a crystal that really has none."], "caution": "The crystal's structure or ground state is in some doubt; see the notes after the results.", "structure": {"cell": {"a": 7.492, "b": 4.216, "c": 8.073, "beta": 106.62}, "sites": [["La", "2e", 0.1587, 0.25, 0.4203], ["Pu", "2e", 0.1348, 0.25, 0.9107], ["N", "2e", 0.9787, 0.25, 0.1048], ["N", "2e", 0.9948, 0.25, 0.6387], ["I", "2e", 0.5388, 0.25, 0.2469]], "relaxed_in": "r²SCAN", "starting_structure": "a calculated one from the Alexandria database"}, "values": {"filled_shells": {"La 5d": {"electrons_per_atom": 1.5, "centre_eV": -2.79, "lower_mark_eV": -6.4, "upper_mark_eV": -1.6}, "La 4f": {"electrons_per_atom": 0.2, "centre_eV": -1.97, "lower_mark_eV": -4.3, "upper_mark_eV": -0.6}, "Pu 6d": {"electrons_per_atom": 1.8, "centre_eV": -3.09, "lower_mark_eV": -6.3, "upper_mark_eV": -1.4}, "Pu 5f": {"electrons_per_atom": 5.0, "centre_eV": -1.31, "lower_mark_eV": -2.8, "upper_mark_eV": -0.3}, "N 2p": {"electrons_per_atom": 3.7, "centre_eV": -2.39, "lower_mark_eV": -3.5, "upper_mark_eV": -1.1}, "I 5p": {"electrons_per_atom": 5.3, "centre_eV": -3.66, "lower_mark_eV": -4.5, "upper_mark_eV": -2.5}}, "shares_within_0.3_eV_of_the_valence_band_top_percent": {"Pu 5f": 64, "N 2p": 24, "Pu 6d": 3, "La 5d": 3, "La 4f": 2, "I 5p": 1, "the rest": 3}, "shares_within_0.3_eV_of_the_conduction_band_bottom_percent": {"Pu 5f": 84, "N 2p": 6, "Pu 6d": 3, "La 5d": 3, "I 5p": 1, "La 4f": 1, "the rest": 2}, "shares_of_the_highest_filled_state_percent": {"Pu 5f": 58, "N 2p": 29, "La 5d": 4, "Pu 6d": 3, "La 4f": 3, "I 5p": 1, "the rest": 2}, "shares_of_the_lowest_empty_state_percent": {"Pu 5f": 89, "N 2p": 3, "Pu 6d": 3, "La 5d": 2, "I 5p": 1, "the rest": 2}}, "ground_state": {"method": "r²SCAN", "program": "our DFT code", "energy_above_hull_meV_per_atom": 0, "magnetic_order": "antiferromagnetic"}, "notes_on_the_results": {"notes": ["The remaining notes are on the crystal's structure and ground state.", "The ground state's moments on plutonium are the spins alone, without the orbital moments that spin–orbit coupling brings. The real moments on plutonium, and their order, may be quite different, or they may vanish.", "In its magnetic order, a distortion strains the crystal by up to 0.4% and shifts atoms by up to 0.03 Å, which is averaged out in the structure that is given.", "The ground state's band edges weren't searched for again with spin–orbit coupling, so its gap with that may be too wide."]}, "run_times": {"this_property": ["Our DFT code, r²SCAN single point with density of states (40 atoms, 36 k-points, 210-point k-mesh for the density of states, spin-polarised): 20 min on 32 vCPUs (Intel Xeon)."]}}